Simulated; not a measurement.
{"formula": "Cr2Ni5Rh5", "space_group": "C2/m", "property": "relaxed structure and formation energy", "method": {"name": "r²SCAN", "program": "dft", "known_error": "On magnetic metals in our tests, it missed measured formation enthalpies by 0.08 eV per atom and volumes by 2% on average. Its competing phases and elements may have used any of our builds. Put on one zero, their energies agreed within 0.13 meV per atom in nine of ten, but about one magnetic run in fifty ended in another state."}, "notes": ["A learned potential took the relaxation's first steps, and DFT finished it. No distortion of lower symmetry was looked for, except any that an order of spins or orbitals brings, so the crystal may be unstable against one.", "The hull is built from a list of measured and predicted phases of these elements, in the same method. Most of those were relaxed by a learned potential and then loosely by DFT, which in a few left the potential's cell as it was.", "In our tests the cohesive energies of 22 transition metals missed by 0.4 eV per atom on average, and a compound carries its elements' errors in proportion.", "The states at the Fermi level are averaged over about 0.1 eV.", "A label such as Ni1 counts that element's sites, in the structure's order.", "The formation energy is relative to antiferromagnetic bcc Cr, ferromagnetic fcc Ni and fcc Rh.", "Our list of phases has no other structure of this formula, so none was compared.", "r²SCAN puts the magnetic metals Cr, Fe and Co too low in energy beside many of their compounds, so one that has been made can seem unstable, most of all where that element is among its competing phases. In our tests, the formation energies of CoSb, Co₂P, Zr₂Co, HfCo₂, FeGe, FeSi and Cr₃Si lay about 0.1 to 0.2 eV per atom above measured ones, but those of Pt's alloys with Cr or Fe (CrPt₃, FePt, FePt₃ and Fe₃Pt) lay about as far below.", "The calculation leaves out spin–orbit coupling, which is strong on Rh, and can change or remove the moments, and with them the order and any gap.", "r²SCAN can give a metal moments that are too large, or that the real one lacks, and can choose the wrong order."], "structure": {"cell": {"a": 11.17, "b": 3.661, "c": 8.188, "beta": 117.12}, "sites": [["Cr", "4i", 0.3418, 0, 0.0054], ["Ni", "2a", 0, 0, 0], ["Ni", "4i", 0.0826, 0, 0.7486], ["Ni", "4i", 0.1647, 0, 0.4993], ["Rh", "2d", 0, 0.5, 0.5], ["Rh", "4i", 0.2503, 0, 0.2432], ["Rh", "4i", 0.4171, 0, 0.7504]], "relaxed_in": "r²SCAN", "before_relaxation": {"source": "a calculated one from the Alexandria database", "space_group": "C2/m", "cell": {"a": 11.191, "b": 3.654, "c": 8.264, "beta": 117.29}, "sites": [["Cr", "4i", 0.3366, 0, 0.0054], ["Ni", "2a", 0, 0, 0], ["Ni", "4i", 0.0871, 0, 0.7568], ["Ni", "4i", 0.1643, 0, 0.4966], ["Rh", "2d", 0, 0.5, 0.5], ["Rh", "4i", 0.2489, 0, 0.2387], ["Rh", "4i", 0.4208, 0, 0.7558]]}}, "values": {"formation_energy_eV_per_atom": -0.004, "energy_above_hull_meV_per_atom": 86, "cohesive_energy_eV_per_atom": 4.79, "band_gap_eV": 0.0, "states_at_fermi_level_per_eV_per_atom": 1.0, "unenhanced_sommerfeld_coefficient_mJ_per_K2_per_mol_of_atoms": 2.37, "density_g_per_cm3": 10.16, "volume_Å3_per_atom": 12.42, "magnetic_order": "ferrimagnetic", "kind_of_order_is_decided_in_this_method": true, "net_moment_μB_per_formula_unit": 0.05, "dimensions_of_bonding": 3, "is_polar": false, "nearest_neighbours_Å": {"Cr–Rh": 2.52, "Cr–Ni": 2.56, "Ni–Ni": 2.58, "Ni–Rh": 2.58}, "neighbours": {"Cr": "5 Rh (1 at 2.52 and 4 at 2.58 Å), 5 Ni (4 at 2.56 and 1 at 2.69 Å) and 2 Cr at 2.72 Å [cuboctahedron]", "Ni1": "4 Cr at 2.56 Å, 6 Rh (4 at 2.58 and 2 at 2.59 Å) and 2 Ni at 2.61 Å [cuboctahedron]", "Ni2": "3 Cr (2 at 2.56 and 1 at 2.69 Å), 6 Rh (2 at 2.58, 2 at 2.59 and 2 at 2.61 Å) and 3 Ni (1 at 2.58, 1 at 2.59 and 1 at 2.61 Å) [cuboctahedron]", "Ni3": "4 Ni (1 at 2.58, 1 at 2.59 and 2 at 2.64 Å) and 8 Rh at 2.58 to 2.67 Å [cuboctahedron]", "Rh1": "8 Ni (4 at 2.58 and 4 at 2.60 Å) and 4 Rh (2 at 2.61 and 2 at 2.62 Å) [cuboctahedron]", "Rh2": "3 Cr at 2.58 Å, 6 Ni (3 at 2.59, 2 at 2.62 and 1 at 2.67 Å) and 3 Rh (1 at 2.62 and 2 at 2.63 Å) [cuboctahedron]", "Rh3": "2 Cr at 2.52 and 2.58 Å, 7 Ni (4 at 2.58, 2 at 2.61 and 1 at 2.63 Å) and 3 Rh (1 at 2.61 and 2 at 2.63 Å) [cuboctahedron]"}, "lowest_mixture_of_other_formulas": [{"formula": "CrRh3", "space_group": "Pm-3m", "share_of_atoms": 0.5, "formation_energy_eV_per_atom": -0.155, "structure_is_from": "the Materials Project"}, {"formula": "Ni", "share_of_atoms": 0.417}, {"formula": "CrRh", "space_group": "P4/mmm", "share_of_atoms": 0.083, "formation_energy_eV_per_atom": -0.15, "structure_is_by_analogy": true}], "energy_above_that_mixture_meV_per_atom": 86}, "run_times": {"relaxation_and_ground_state": ["The learned potential PET-OMat, first guess at the structure, which DFT may not use (12 atoms): 12 s on 4 vCPUs (AMD EPYC).", "r²SCAN single point, 5 runs (spin-polarised): from 92 s to 4.0 min (both of those: 12 atoms, 288 k-points, light settings) on 16 vCPUs, summing to 12 min.", "r²SCAN relaxation, 4 runs (spin-polarised): from 45 s (12 atoms, 288 k-points, 6 steps) to 2.9 min (24 atoms, 144 k-points, 9 steps) on 16 vCPUs, summing to 6.0 min.", "r²SCAN single point (12 atoms, 288 k-points, light settings): 9 s on 4 vCPUs (AMD EPYC).", "r²SCAN single point, 18 runs (spin-polarised): from 12 s (12 atoms, 288 k-points, light settings) to 1.8 min (24 atoms, 392 k-points) on 16 vCPUs, summing to 13 min.", "r²SCAN single point with band energies, 2 runs (12 atoms, 784 k-points, bands at 212 k-points, spin-polarised): 33 to 45 s each on 16 vCPUs (AMD EPYC).", "Together these used 8.7 vCPU-hours."]}}